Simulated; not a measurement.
{"formula": "MgGeB2O6", "space_group": "C2/c", "property": "band gap", "method": {"name": "HSE06, without phonons or spin–orbit coupling, but for the values that name the coupling", "program": "dft", "known_error": "In our tests on crystals other than halides to which it gave 4 to 6 eV, HSE06 missed 14 measured band gaps by 0.4 eV on average, nearly always too narrow, and 28 edges of absorption by as much, either way."}, "notes": ["Coordinates of k are in the reciprocal axes of the conventional cell."], "caution": "The crystal's structure or ground state is in some doubt; see the notes after the results.", "structure": {"cell": {"a": 9.247, "b": 8.187, "c": 5, "beta": 113.12}, "sites": [["Mg", "4e", 0, 0.1002, 0.25], ["Ge", "4e", 0, 0.7203, 0.25], ["B", "8f", 0.2068, 0.4199, 0.1703], ["O", "8f", 0.1107, 0.2769, 0.136], ["O", "8f", 0.1243, 0.1026, 0.6854], ["O", "8f", 0.1588, 0.4535, 0.8357]], "relaxed_in": "r²SCAN", "starting_structure": "a calculated one from the Alexandria database"}, "values": {"band_gap_eV": 5.71, "gap_type": "indirect", "valence_top_at": "zone-boundary point k = (1, 0, 0)", "conduction_bottom_at": "Γ", "least_direct_gap_eV": 6.24, "least_direct_gap_at": "Γ", "band_gap_with_spin_orbit_eV": 5.71}, "ground_state": {"method": "r²SCAN", "program": "dft", "energy_above_hull_meV_per_atom": 88, "band_gap_eV": 4.42, "magnetic_order": "none"}, "notes_on_the_results": {"notes": ["Spin–orbit coupling doesn't change the gap in r²SCAN on this structure, and so is taken not to change HSE06's.", "The remaining notes are on the crystal's structure and ground state.", "The crystal lies 88 meV per atom above another structure of this formula, one from Alexandria in space group R-3."]}, "run_times": {"this_property": ["HSE06 single point with band energies (20 atoms, 36 k-points, bands at 5 k-points): 14 s on 16 vCPUs (AMD EPYC).", "r²SCAN+SOC single point with band energies (20 atoms, 60 k-points, with a search for the band edges over many further k-points): 16 s on 16 vCPUs (AMD EPYC).", "Together these used 8.0 vCPU-minutes.", "Of these, the runs added for a study of the band edges with spin–orbit coupling (methods run: r²SCAN+SOC) used 4.3 vCPU-minutes.", "A calculation may also rest on runs that weren't added for it."]}}